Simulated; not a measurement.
{"formula": "Ca5Pd2Ga", "space_group": "I4/mcm", "property": "orbital make-up of the electronic states", "method": {"name": "r²SCAN, with Löwdin's projections of the states", "program": "our DFT code", "known_error": "In our tests on 61 crystals, our DFT code and VASP agreed within 0.05 eV on a centre and 1 point on a share nine times in ten, but another choice of orbitals often changes a share by 10 to 60% of itself, and typically moves a centre by 0.1 eV, or by 0.3 for an early metal's d and 0.7 for a metal's p."}, "notes": ["Our DFT code projects the states on free atoms' orbitals, made orthogonal by Löwdin's method, and our own script averages over energy, so counts and shares are approximate.", "A shell's centre is the mean energy of the middle 80% of its filled states, over all its element's atoms, and its marks are the means around their 10% and 90% points. Its count includes its share of the bonds, so a formally empty shell has one too.", "Energies are from the Fermi level, and states are counted down to −12 eV, or −17 for Ga 4s and Ga 4p. A shell may have gaps between its marks, so its centre is a mean and needn't be a level. Weight in a distant band can pull a mark far out, and the centre too.", "Densities of states are of both spins, and are converged to about 5%, except beside narrow peaks and in dips. Those at the Fermi level are averaged over about 0.1 eV, so beside a steep edge they take in its tail.", "The rest of the states lies in shells that aren't named, such as most elements' outer s, or in no orbital, as between the atoms. Most metals' empty p shells aren't projected on, so their neighbours' counts and shares take in part of that weight.", "The empty d shell of Ca is projected on for the shares, and not for the counts.", "The d shell of Ca is wide enough to take in part of the neighbours' states, so its weight at the Fermi level can be too high."], "values": {"filled_shells": {"Pd 4d": {"electrons_per_atom": 9.7, "centre_eV": -2.98, "lower_mark_eV": -3.6, "upper_mark_eV": -2.3}, "Ga 4s": {"electrons_per_atom": 1.7, "centre_eV": -5.69, "lower_mark_eV": -6.2, "upper_mark_eV": -3.0}, "Ga 4p": {"electrons_per_atom": 3.6, "centre_eV": -0.99, "lower_mark_eV": -2.4, "upper_mark_eV": -0.3}}, "states_at_the_fermi_level_per_eV_per_atom": 0.27, "mean_states_per_eV_per_atom_in_ranges_from_the_fermi_level": {"−1.5 to 0 eV": 0.51, "−0.3 to 0 eV": 0.34, "0 to 0.3 eV": 0.41, "0 to 1.5 eV": 0.75}, "shares_at_the_fermi_level_percent": {"Ca 3d": 46, "Ga 4p": 14, "Pd 4d": 4, "Ga 4s": 1, "the rest": 35}, "states_at_the_fermi_level_per_eV_per_atom_of_its_element": {"Ca 3d": 0.2, "Pd 4d": 0.04, "Ga 4s": 0.031, "Ga 4p": 0.29}}, "structure": {"cell": {"a": 7.779, "c": 14.318}, "sites": [["Ca", "4c", 0, 0, 0], ["Ca", "16l", 0.1715, 0.6715, 0.1398], ["Pd", "8h", 0.376, 0.876, 0], ["Ga", "4a", 0, 0, 0.25]], "relaxed_in": "r²SCAN", "starting_structure": "a calculated one from the Alexandria database"}, "ground_state": {"method": "r²SCAN", "program": "our DFT code", "energy_above_hull_meV_per_atom": 0, "magnetic_order": "none"}, "notes_on_the_results": {"notes": ["Within 1.5 eV of the Fermi level the density of states, per eV and atom and averaged over about 0.1 eV, is highest (1.26) at +1.45 eV. Within 1.5 eV of the Fermi level it is lowest (0.25) at −0.05 eV."]}, "run_times": {"this_property": ["Our DFT code, r²SCAN single point with density of states, 2 runs (16 atoms, 5×5×5 k-mesh, 10×10×10 k-mesh for the density of states): 36 to 40 s each on 16 vCPUs (AMD EPYC).", "Of these, the runs added for the analysis of the shells (methods run: r²SCAN) used 9.6 vCPU-minutes.", "Of these, the runs added for the analysis of the Fermi level (methods run: r²SCAN) used 11 vCPU-minutes.", "A calculation may also rest on runs that weren't added for it."]}}